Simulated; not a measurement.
{"material": "amorphous SiO₂/largely crystalline HfO₂ with an oxide layer of 50% Sm and 50% Ti", "family": "dipole layers between amorphous silica and largely crystalline hafnia", "design": {"dopant": "Ti", "codopant": "Sm", "share": 50}, "added_cations_1e14_per_cm2": {"Sm": 3.63, "Ti": 3.63}, "method": "Learned potentials made this structure. NEP89 quenched the two films, and PET-MAD relaxed them, and then, with every mass set to 25 u, melted the middle of the stack at 5000 K, held it at 3200 K for 4.5 ps, cooled it to 1400 K in 9 ps and then to 100 K, and relaxed it. r²SCAN in our DFT code at 500 eV (PAW, Γ point, dipole correction) then relaxed it for up to 12 steps, towards 0.12 eV/Å. Atoms tagged 0 stayed where the potentials put them, and those tagged 2 moved as one body. The undoped stacks' and crystalline oxides' values were calculated beforehand in our DFT code, with the same PAW files. A threshold shift is the vacuum step of a blank, which is the same stack with a layer of HfO₂, less this stack's. The learned potential is poor for open 4f shells, so it melted Y in place of Sm, and only the DFT relaxation tells the two apart. There Sm is trivalent, with its 4f electrons held in the core, so their levels are left out of the gap.", "check_against_measurements": "This method missed its check: for six elements, differences between mean shifts were 0.32 V off, where 0.25 was allowed and predicting no change gives 0.44. That supports a large change's direction, and not its size. The other quantities are unchecked. No measured shift was compared for Sm. Measured with Ti alone, in other stacks: about +0.25 V for 1 nm of its oxide (Maeng et al., Applied Physics Letters 96, 082905, 2010).", "limits": "There is no silicon channel, gate metal or fixed charge, and the layer was put at the interface by hand. The potentials have no explicit long-range electrostatics. PET-MAD's energies favour large dipoles more than r²SCAN's do, so it probably exaggerates differences between layers. The slab's free faces can set its gap. The melt's height is fixed by an assumed volume for each oxide, which the added thickness mostly repeats.", "note": "This is one small glass. Its step scatters from glass to glass by 0.6 to 1.2 V, depending on the layer, so only the mean of many is a prediction. A state's shares are as our DFT code divides it among the atoms, and another division would give other shares.", "caution": "Some of these results are doubtful; see the notes after them.", "zero_of_the_shifts": "The blank only adds HfO₂ to HfO₂, which should shift nothing, yet its vacuum step lies 0.26 ± 0.05 V from that of the stack with no layer, for an unknown cause. So the zero of these shifts is unsure by about that much, and those from the blank were mostly more negative than the measured ones. This layer's mean shift is negative from the blank and positive from the stack with no layer, so the calculation doesn't show which way it moves a threshold.", "threshold_shift_of_all_cells_V": {"mean": -0.202, "standard_error": 0.065, "cells": 126, "mean_from_the_stack_with_no_layer": 0.062}, "r2SCAN": {"vacuum_step_hafnia_less_silica_eV": -0.997, "slab_gap_eV": 3.032, "highest_filled_state_shares": {"O": 0.93, "Si": 0.01, "Hf": 0.0, "Sm": 0.05, "Ti": 0.01}, "lowest_empty_state_shares": {"O": 0.18, "Si": 0.0, "Hf": 0.03, "Sm": 0.0, "Ti": 0.78}, "threshold_shift_V": 0.046, "largest_force_left_eV_per_angstrom": 0.113, "dopants": {"Sm": {"effective_coordination_number": 5.24, "oxygen_bond_angstrom": 2.335, "share_of_its_oxygens_on_Si": 0.4, "share_of_its_oxygens_on_Hf": 0.45}, "Ti": {"effective_coordination_number": 4.18, "oxygen_bond_angstrom": 1.843, "share_of_its_oxygens_on_Si": 0.38, "share_of_its_oxygens_on_Hf": 0.38}}, "Si_O_Si_bridges": 43, "oxygens_on_one_Si": 10, "O_O_bonds": 0}, "structure_from_the_learned_potentials": {"cell_angstrom": [10.5, 10.5, 29.0], "elements": "O O O O Si O O Si O O O Si O O Si O O Si O O O O O O O O O O Si O Si O Si O O Si O Si O O O O Si O Si O O Si O O Si Si Si O O Si O O O O O Si Si O Si Si O Si Si Si O O O O O O O O O O Hf Hf Hf Hf Hf O Hf O O Hf Hf O O O O O O O O Hf O O O Hf Hf O Hf O O Hf Hf O Hf O O Hf O O O O O O Hf O O Hf Hf Hf O O Hf Hf Hf O Hf O O O O O O O O O O Sm O Sm O Sm O Ti O Ti O O O Sm Ti O O O O O Ti O", "tags": "0100001010110000100011001011011001110111011010101010100011111110001101102121212122212111221212222211221212211112222121111221121121112222111112211111111111111111111111", "positions_angstrom": [[1.927, 1.31, 7.591], [1.322, 9.003, 11.643], [3.949, 4.829, 5.82], [0.362, 1.265, 5.47], [1.901, 1.433, 5.958], [4.692, 8.739, 5.336], [9.255, 6.281, 14.595], [2.369, 4.428, 5.95], [2.104, 3.274, 12.148], [0.579, 6.617, 7.394], [1.141, 6.518, 12.137], [6.965, 6.168, 10.841], [9.398, 4.539, 7.171], [5.057, 4.369, 8.021], [8.849, 8.543, 6.016], [2.846, 0.21, 5.444], [3.49, 7.723, 12.302], [0.757, 1.27, 8.708], [10.086, 7.746, 5.294], [2.122, 8.178, 5.815], [3.918, 2.994, 14.183], [10.009, 3.154, 12.413], [7.41, 8.107, 5.383], [7.438, 3.297, 8.396], [6.778, 4.688, 10.271], [5.612, 6.641, 6.63], [4.794, 8.302, 9.789], [2.578, 7.069, 10.08], [5.364, 5.053, 6.59], [0.873, 8.451, 18.018], [8.839, 3.002, 13.583], [6.166, 9.104, 7.454], [8.04, 3.655, 6.919], [3.228, 5.316, 13.338], [9.957, 5.653, 9.236], [9.242, 7.21, 8.985], [9.86, 1.13, 7.903], [0.782, 2.537, 11.585], [5.335, 2.569, 10.032], [0.685, 2.473, 9.904], [2.357, 2.89, 5.396], [9.298, 10.134, 11.306], [7.918, 5.92, 13.782], [6.804, 4.389, 6.109], [2.616, 3.807, 13.619], [1.598, 4.3, 7.406], [3.877, 0.742, 11.477], [5.981, 8.136, 6.146], [0.924, 0.955, 12.006], [1.528, 5.65, 5.195], [5.12, 1.009, 10.52], [9.491, 1.085, 6.316], [6.087, 3.71, 9.185], [8.904, 10.156, 5.864], [3.611, 9.394, 7.642], [0.962, 7.053, 5.877], [7.988, 1.738, 13.066], [10.396, 7.913, 9.94], [7.77, 7.076, 9.706], [0.892, 10.421, 9.571], [5.368, 6.446, 11.17], [0.374, 10.224, 11.085], [4.063, 7.32, 10.807], [8.875, 8.168, 7.59], [4.966, 9.235, 8.533], [0.256, 5.11, 7.909], [7.843, 6.35, 12.179], [2.454, 6.716, 13.129], [3.306, 9.262, 6.042], [1.186, 7.529, 10.856], [5.125, 0.23, 9.108], [8.444, 2.309, 6.096], [2.599, 6.608, 23.743], [2.61, 0.268, 20.178], [2.594, 1.359, 23.746], [5.467, 4.455, 16.194], [6.096, 9.048, 23.801], [9.568, 0.249, 19.95], [4.344, 1.398, 21.791], [4.778, 9.15, 14.038], [9.597, 5.237, 22.271], [4.347, 2.651, 23.375], [0.848, 7.9, 23.373], [9.553, 4.337, 18.541], [7.845, 7.901, 23.373], [2.594, 5.522, 16.659], [0.803, 6.908, 19.57], [6.113, 0.251, 20.163], [7.846, 1.401, 21.79], [0.847, 2.65, 23.374], [0.923, 1.776, 19.658], [2.597, 9.049, 23.805], [4.028, 8.112, 17.943], [0.848, 4.122, 21.985], [0.843, 1.4, 21.789], [2.597, 3.8, 23.803], [9.595, 6.605, 23.743], [7.844, 6.65, 21.788], [4.563, 5.555, 18.22], [2.589, 9.523, 18.56], [6.095, 6.607, 23.743], [9.597, 3.796, 23.796], [6.0, 8.019, 19.689], [2.599, 10.487, 22.276], [6.012, 9.405, 18.188], [6.096, 1.358, 23.746], [6.096, 5.237, 22.272], [2.923, 2.682, 16.552], [7.99, 3.023, 17.809], [7.862, 7.04, 19.665], [4.459, 1.595, 19.666], [7.846, 9.374, 21.985], [6.097, 10.487, 22.275], [9.597, 9.045, 23.796], [6.097, 3.799, 23.8], [7.812, 1.6, 19.695], [4.344, 6.648, 21.786], [6.283, 1.743, 15.784], [6.021, 8.551, 16.365], [2.695, 2.75, 19.739], [6.113, 5.526, 20.168], [4.346, 4.122, 21.986], [4.346, 7.899, 23.373], [7.293, 0.581, 17.991], [2.505, 5.507, 19.894], [7.847, 2.651, 23.374], [9.7, 9.598, 18.283], [6.191, 4.331, 18.478], [4.347, 9.372, 21.986], [1.951, 0.468, 14.714], [2.813, 4.072, 18.06], [4.229, 6.888, 19.697], [9.598, 10.487, 22.273], [0.85, 9.373, 21.987], [2.597, 5.236, 22.273], [7.846, 4.123, 21.984], [4.318, 0.179, 18.202], [6.553, 6.672, 14.396], [9.572, 2.771, 19.888], [9.639, 5.494, 20.17], [7.85, 5.576, 18.226], [9.597, 1.355, 23.746], [0.846, 6.648, 21.789], [2.52, 8.076, 19.99], [9.266, 2.573, 15.135], [0.678, 5.916, 15.6], [6.442, 0.385, 11.268], [0.95, 1.759, 15.934], [0.195, 5.861, 17.844], [3.01, 10.141, 13.124], [4.674, 2.965, 18.1], [7.835, 0.137, 12.319], [2.097, 7.326, 14.557], [4.71, 2.849, 15.859], [1.125, 0.51, 18.09], [6.258, 2.848, 19.924], [7.623, 9.504, 13.714], [4.417, 6.528, 16.191], [6.319, 8.56, 14.56], [7.973, 8.555, 18.199], [0.782, 3.263, 18.033], [7.859, 4.28, 13.697], [9.66, 8.029, 19.907], [9.408, 0.431, 16.678], [7.97, 1.657, 16.455], [1.34, 3.925, 14.63]]}, "structure_after_r2SCAN": {"cell_angstrom": [10.5, 10.5, 29.0], "elements": "O O O O Si O O Si O O O Si O O Si O O Si O O O O O O O O O O Si O Si O Si O O Si O Si O O O O Si O Si O O Si O O Si Si Si O O Si O O O O O Si Si O Si Si O Si Si Si O O O O O O O O O O Hf Hf Hf Hf Hf O Hf O O Hf Hf O O O O O O O O Hf O O O Hf Hf O Hf O O Hf Hf O Hf O O Hf O O O O O O Hf O O Hf Hf Hf O O Hf Hf Hf O Hf O O O O O O O O O O Sm O Sm O Sm O Ti O Ti O O O Sm Ti O O O O O Ti O", "tags": "0100001010110000100011001011011001110111011010101010100011111110001101102121212122212111221212222211221212211112222121111221121121112222111112211111111111111111111111", "positions_angstrom": [[1.927, 1.31, 7.591], [1.248, 9.007, 11.636], [3.949, 4.829, 5.82], [0.362, 1.265, 5.47], [1.901, 1.433, 5.958], [4.692, 8.739, 5.336], [9.181, 6.407, 14.308], [2.369, 4.428, 5.95], [2.124, 3.334, 11.952], [0.579, 6.617, 7.394], [1.188, 6.505, 12.059], [6.847, 6.108, 10.68], [9.398, 4.539, 7.171], [5.057, 4.369, 8.021], [8.849, 8.543, 6.016], [2.846, 0.21, 5.444], [3.551, 7.679, 12.132], [0.757, 1.27, 8.708], [10.086, 7.746, 5.294], [2.122, 8.178, 5.815], [3.905, 2.889, 13.94], [10.015, 3.294, 12.264], [7.41, 8.107, 5.383], [7.438, 3.297, 8.396], [6.848, 4.56, 10.318], [5.612, 6.641, 6.63], [4.78, 8.407, 9.848], [2.477, 7.135, 9.935], [5.364, 5.053, 6.59], [0.968, 8.54, 17.736], [8.823, 3.107, 13.394], [6.166, 9.104, 7.454], [8.04, 3.655, 6.919], [3.318, 5.308, 13.214], [9.967, 5.647, 9.239], [9.2, 7.182, 8.951], [9.86, 1.13, 7.903], [0.771, 2.598, 11.489], [5.278, 2.571, 9.998], [0.668, 2.505, 9.829], [2.357, 2.89, 5.396], [9.266, 10.172, 11.183], [7.824, 5.979, 13.595], [6.804, 4.389, 6.109], [2.666, 3.798, 13.43], [1.598, 4.3, 7.406], [3.747, 0.74, 11.319], [5.981, 8.136, 6.146], [0.85, 1.027, 11.994], [1.528, 5.65, 5.195], [5.041, 1.015, 10.448], [9.491, 1.085, 6.316], [6.08, 3.684, 9.182], [8.904, 10.156, 5.864], [3.611, 9.394, 7.642], [0.962, 7.053, 5.877], [8.032, 1.807, 12.876], [10.292, 7.917, 9.947], [7.682, 6.971, 9.539], [0.928, 10.436, 9.579], [5.186, 6.224, 10.743], [0.351, 10.27, 11.076], [3.982, 7.272, 10.611], [8.875, 8.168, 7.59], [4.966, 9.235, 8.533], [0.256, 5.11, 7.909], [7.588, 6.514, 12.046], [2.545, 6.699, 12.982], [3.306, 9.262, 6.042], [1.12, 7.559, 10.805], [5.165, 0.255, 9.032], [8.444, 2.309, 6.096], [2.678, 6.723, 23.48], [2.692, 0.377, 19.908], [2.674, 1.474, 23.483], [5.418, 4.501, 15.856], [6.176, 9.163, 23.538], [9.64, 0.377, 19.71], [4.423, 1.513, 21.528], [4.787, 8.942, 14.044], [9.676, 5.352, 22.008], [4.426, 2.767, 23.112], [0.927, 8.015, 23.11], [9.6, 4.444, 18.318], [7.925, 8.016, 23.11], [2.586, 5.593, 16.455], [0.895, 7.017, 19.307], [6.187, 0.355, 19.909], [7.925, 1.516, 21.528], [0.926, 2.765, 23.111], [0.991, 1.908, 19.427], [2.676, 9.164, 23.542], [4.137, 8.24, 17.684], [0.928, 4.237, 21.722], [0.922, 1.515, 21.526], [2.676, 3.915, 23.54], [9.675, 6.72, 23.48], [7.923, 6.766, 21.525], [4.63, 5.646, 17.952], [2.669, 9.637, 18.283], [6.174, 6.722, 23.48], [9.676, 3.911, 23.533], [6.074, 8.117, 19.47], [2.678, 10.602, 22.013], [6.087, 9.534, 18.011], [6.176, 1.474, 23.483], [6.176, 5.352, 22.009], [2.975, 2.773, 16.346], [8.042, 3.144, 17.58], [7.957, 7.164, 19.42], [4.531, 1.704, 19.411], [7.926, 9.489, 21.722], [6.176, 10.602, 22.012], [9.676, 9.16, 23.534], [6.176, 3.914, 23.537], [7.886, 1.73, 19.455], [4.424, 6.764, 21.523], [6.336, 1.791, 15.524], [6.254, 8.69, 16.211], [2.785, 2.858, 19.496], [6.18, 5.633, 19.908], [4.426, 4.237, 21.723], [4.426, 8.014, 23.11], [7.322, 0.732, 17.762], [2.581, 5.621, 19.642], [7.926, 2.767, 23.111], [9.812, 9.702, 18.065], [6.261, 4.442, 18.244], [4.426, 9.487, 21.724], [2.038, 0.324, 14.768], [2.91, 4.175, 17.826], [4.314, 6.992, 19.424], [9.678, 10.602, 22.01], [0.93, 9.488, 21.724], [2.676, 5.352, 22.01], [7.925, 4.238, 21.721], [4.391, 0.3, 17.943], [6.511, 6.665, 14.34], [9.63, 2.901, 19.67], [9.702, 5.624, 19.92], [7.906, 5.702, 17.978], [9.676, 1.47, 23.483], [0.925, 6.763, 21.526], [2.611, 8.195, 19.711], [9.256, 2.744, 14.941], [0.641, 6.002, 15.367], [6.314, 0.383, 11.28], [0.946, 1.837, 15.739], [0.203, 5.98, 17.609], [3.064, 10.067, 13.091], [4.778, 3.053, 17.842], [7.81, 0.192, 12.192], [2.255, 7.385, 14.39], [4.747, 2.88, 15.635], [1.148, 0.609, 17.882], [6.328, 2.968, 19.694], [7.687, 9.583, 13.598], [4.391, 6.682, 15.824], [6.438, 8.567, 14.446], [8.056, 8.714, 18.036], [0.848, 3.39, 17.838], [7.8, 4.355, 13.447], [9.78, 8.158, 19.655], [9.424, 0.52, 16.445], [7.991, 1.745, 16.244], [1.382, 3.95, 14.414]]}, "notes_on_the_results": {"known_limit": "Where our DFT code holds a lanthanide's 4f shell in the core, it uses pslibrary's PAW files with an added f projector. That projector was set by agreement with VASP, so a repeat in VASP isn't wholly independent. "}, "run_times": ["melt and quench of 2 cells with the learned potential PET-MAD, 64 runs (166 atoms): 2,433 to 7,972 s each on 4 vCPUs (AMD EPYC, Intel Xeon).", "r²SCAN relaxation in our DFT code, 128 runs (166 atoms): 126 to 1,040 s each on 16 vCPUs (AMD EPYC, Intel Xeon).", "HSE06 single point in our DFT code, 4 runs (166 atoms): 474 to 921 s each on 16 vCPUs (AMD EPYC)."]}